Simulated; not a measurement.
{"formula": "Y2O2(CN2)", "space_group": "P-3m1", "property": "surface energy and band edges", "of": {"face": "(0 0 0 1)", "termination": "O, with Y at 0.61 Å beneath it as cut"}, "method": {"name": "r²SCAN on a slab, with HSE06 for the band edges that are marked so", "program": "dft", "known_error": "In our tests on ten faces, ionisation energies were on average 0.4 eV off in HSE06 and 0.8 in r²SCAN, and up to 1.1 and 1.7 too low (MgO), and seven faces' affinities 0.3 and 0.4 eV off on average, and up to 0.9 and 1.2; the surface energy is untested."}, "notes": ["The band edges are the crystal's own, and leave out the face's states in the gap.", "The cut breaks 16.8 Y–O (2.30 Å) bonds per nm², for the two new faces together.", "The slab is bare and stoichiometric. A learned potential (PET-OMat) chose its cut and starting positions, from which r²SCAN relaxed it, with its middle held. A reconstruction may have been missed.", "The remaining notes are on the crystal's structure and ground state.", "The gap in r²SCAN is typically 20 to 30% too narrow, by our tests."], "values": {"surface_energy_J_per_m2": 1.01, "ionisation_energy_eV": 6.23, "electron_affinity_eV": 1.86, "ionisation_energy_hse06_eV": 6.78, "electron_affinity_hse06_eV": 1.58, "gap_at_face_eV": 4.22, "empty_surface_states_below_conduction_bottom_eV": 0.15, "tensile_surface_stress_averaged_over_directions_N_per_m": 4.6, "outer_atoms_move_out_from_slab_middle_A": {"O": 0.04}}, "structure": {"cell": {"a": 3.708, "c": 8.18}, "sites": [["Y", "2d", "1/3", "2/3", 0.3226], ["C", "1a", 0, 0, 0], ["O", "2d", "1/3", "2/3", 0.6033], ["N", "2c", 0, 0, 0.15]], "relaxed_in": "r²SCAN", "starting_structure": "a calculated one from the Materials Project", "slab": {"atoms": 21, "thickness_A": 24.5, "surface_cell": {"a": 3.71, "b": 3.71, "gamma": 120.0}}}, "ground_state": {"method": "r²SCAN", "program": "dft", "energy_above_hull_meV_per_atom": 0, "magnetic_order": "none"}, "run_times": {"this_property": ["The learned potential PET-OMat, first guess at the structure, which DFT may not use (7 atoms): 13 s on 4 vCPUs (AMD EPYC).", "The learned potential PET-OMat, screening and relaxations of candidate slabs, 3 runs (at most 128 atoms): from 34 s (1 face) to 9.2 min (12 faces) on 16 vCPUs (AMD EPYC), summing to 12 min.", "r²SCAN relaxation in a fixed cell, 5 runs (cell with vacuum): from 6 s (21 atoms, 25 k-points, 2 steps) to 38 s (84 atoms, 9 k-points, 6 steps) on 16 vCPUs (AMD EPYC), summing to 1.8 min.", "r²SCAN relaxation in a fixed cell (14 atoms, 25 k-points, cell with vacuum, 6 steps): 9 s on 4 vCPUs (AMD EPYC).", "r²SCAN single point, 9 runs: from 4 s (7 atoms, 108 k-points) to 29 s (56 atoms, 4 k-points, cell with vacuum) on 4 vCPUs (AMD EPYC), summing to 1.9 min.", "r²SCAN single point, 3 runs (cell with vacuum): from 14 s (56 atoms, 9 k-points) to 25 s (84 atoms, 9 k-points) on 16 vCPUs (AMD EPYC), summing to 57 s.", "r²SCAN single point with band energies, 2 runs (cell with vacuum): 37 s (42 atoms, 18 k-points, bands at 32 k-points) and 53 s (84 atoms, 9 k-points, bands at 13 k-points) on 16 vCPUs (AMD EPYC).", "r²SCAN single point with band energies, 3 runs: from 5 s (7 atoms, 75 k-points, bands at 1 k-point) to 16 s (21 atoms, 36 k-points, bands at 16 k-points, cell with vacuum) on 4 vCPUs (AMD EPYC), summing to 26 s.", "HSE06 single point with band energies (7 atoms, 75 k-points, bands at 2 k-points): 7 s on 16 vCPUs (AMD EPYC).", "HSE06 single point, 3 runs (cell with vacuum): from 18 s (14 atoms, 16 k-points) to 13 min (56 atoms, 4 k-points) on 16 vCPUs (AMD EPYC), summing to 18 min.", "Together these used 9.4 vCPU-hours.", "These runs were for 3 cuts of its faces together."]}}